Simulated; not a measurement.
{"series": "Capture at the levels of v_In–H_i in crystalline InGaZnO₄, with Ga and Zn ordered in rows", "what_changes": "the charge", "about": "These values are gathered from the members' own records, and the series may have further members that aren't given here. A pair of members is compared in the methods that have both. The methods disagree on it if two put it in opposite orders, each by more than any stated margin, and it's otherwise too close to tell if one is within that margin. Signs are counted likewise. A percentage is null where the mean size is within the margin. Agreement between methods doesn't show that they're right.", "quantities": [{"quantity": "the level above the valence band, in eV", "methods_and_checks": ["DFT, in supercells of 120 to 224 sites, with the screened hybrid HSE06, r²SCAN with 1/ε∞ of exact exchange (DD-r²SCAN), the middle-range hybrid HISS and plain r²SCAN. Each has its own band edges and its own curves, along the line between the two charges' minima. A small v is a vacancy. HSE06's levels passed their lab check, missing 55 measured ones, mostly in Si, Ge and GaN, by 0.13 eV on average (10% of the gap), while HISS's and r²SCAN's failed it. HSE06's differences within a host missed by 0.14 eV, nearly their own mean size, its only three in oxides were about 0.4 eV too shallow, and no gate oxide or silicon nitride was checked."], "members": [{"member": "(+2/+1)", "note": "It lies on site 2 of In's 2 kinds (6 O at a mean 2.19 Å in the crystal). Its own record has further notes. Its +2 is a form that was reached from a neighbouring charge, 0.58 eV (19% of the gap) under the search's, and other members may have such a form uncounted. It's outside the gap in r²SCAN. The search for starts, in HSE06 or r²SCAN, met a state well under its own lowest v_In–H_i(+2), at this charge or another, in which the host had rearranged further or another defect had formed. That state wasn't taken as a start.", "HSE06": 0.77, "DD-r²SCAN": 1.29, "HISS": 1.22}, {"member": "(+1/0)", "note": "It lies on site 2 of In's 2 kinds (6 O at a mean 2.19 Å in the crystal). 0 is never the stable charge.", "HSE06": 1.45, "DD-r²SCAN": 2.03, "HISS": 1.99, "r²SCAN": 0.46}, {"member": "(-1/-2)", "note": "It lies on site 2 of In's 2 kinds (6 O at a mean 2.19 Å in the crystal).", "HSE06": 1.27, "DD-r²SCAN": 1.95, "HISS": 1.85, "r²SCAN": 0.46}], "agreement": {"margin": 0.03, "all methods": {"on_each_member's_sign": {"agree": 3, "disagree": 0}, "on_each_pair's_order": {"disagree": 0}}, "DD-r²SCAN against HSE06": {"on_each_member's_sign": {"agree": 3, "disagree": 0}, "on_each_pair's_order": {"agree": 3, "disagree": 0}, "mean_difference": 0.593, "mean_absolute_difference_as_percent_of_the_mean_size": 51.0, "mean_absolute_difference_in_changes_between_members_as_percent_of_their_mean_size": 23.5}, "HISS against HSE06": {"on_each_member's_sign": {"agree": 3, "disagree": 0}, "on_each_pair's_order": {"agree": 3, "disagree": 0}, "mean_difference": 0.523, "mean_absolute_difference_as_percent_of_the_mean_size": 45.0, "mean_absolute_difference_in_changes_between_members_as_percent_of_their_mean_size": 19.1}, "r²SCAN against HSE06": {"on_each_member's_sign": {"disagree": 0}, "on_each_pair's_order": {"agree": 0, "disagree": 0}, "mean_difference": -0.9, "mean_absolute_difference_as_percent_of_the_mean_size": 66.2, "mean_absolute_difference_in_changes_between_members_as_percent_of_their_mean_size": 100.0}}}, {"quantity": "the mean of the two charges' relaxation energies, in eV", "methods_and_checks": ["DFT, in supercells of 120 to 224 sites, with the screened hybrid HSE06, r²SCAN with 1/ε∞ of exact exchange (DD-r²SCAN), the middle-range hybrid HISS and plain r²SCAN. Each has its own band edges and its own curves, along the line between the two charges' minima. A small v is a vacancy. These missed their lab check: 20 in HSE06, mostly in GaN, were too large by 0.17 eV on average (53% of their mean), as an offset and not a factor, though changes within a host were good to 28%."], "members": [{"member": "(+2/+1)", "note": "It lies on site 2 of In's 2 kinds (6 O at a mean 2.19 Å in the crystal). Its own record has further notes. Its +2 is a form that was reached from a neighbouring charge, 0.58 eV (19% of the gap) under the search's, and other members may have such a form uncounted. HSE06's, DD-r²SCAN's and HISS's rest on an extended curve.", "HSE06": 1.74, "DD-r²SCAN": 1.92, "HISS": 2.06}, {"member": "(+1/0)", "note": "It lies on site 2 of In's 2 kinds (6 O at a mean 2.19 Å in the crystal). 0 is never the stable charge. r²SCAN's rests on an extended curve.", "HSE06": 1.48, "DD-r²SCAN": 1.57, "HISS": 1.66, "r²SCAN": 1.25}, {"member": "(-1/-2)", "note": "It lies on site 2 of In's 2 kinds (6 O at a mean 2.19 Å in the crystal). HSE06's and r²SCAN's rest on an extended curve.", "HSE06": 1.12, "DD-r²SCAN": 1.23, "HISS": 1.32, "r²SCAN": 0.49}], "agreement": {"margin": 0.03, "all methods": {"on_each_member's_sign": {"agree": 3, "disagree": 0}, "on_each_pair's_order": {"agree": 3, "disagree": 0}}, "DD-r²SCAN against HSE06": {"on_each_member's_sign": {"agree": 3, "disagree": 0}, "on_each_pair's_order": {"agree": 3, "disagree": 0}, "mean_difference": 0.127, "mean_absolute_difference_as_percent_of_the_mean_size": 8.8, "mean_absolute_difference_in_changes_between_members_as_percent_of_their_mean_size": 14.5}, "HISS against HSE06": {"on_each_member's_sign": {"agree": 3, "disagree": 0}, "on_each_pair's_order": {"agree": 3, "disagree": 0}, "mean_difference": 0.233, "mean_absolute_difference_as_percent_of_the_mean_size": 16.1, "mean_absolute_difference_in_changes_between_members_as_percent_of_their_mean_size": 22.6}, "r²SCAN against HSE06": {"on_each_member's_sign": {"disagree": 0}, "on_each_pair's_order": {"disagree": 0}, "mean_difference": -0.43, "mean_absolute_difference_as_percent_of_the_mean_size": 33.1, "mean_absolute_difference_in_changes_between_members_as_percent_of_their_mean_size": 111.1}}}, {"quantity": "the classical barrier to capturing an electron, in eV, where the level is in the gap and the curves give one under 2.5", "methods_and_checks": ["DFT, in supercells of 120 to 224 sites, with the screened hybrid HSE06, r²SCAN with 1/ε∞ of exact exchange (DD-r²SCAN), the middle-range hybrid HISS and plain r²SCAN. Each has its own band edges and its own curves, along the line between the two charges' minima. A small v is a vacancy. These missed their lab check: half of 16 in HSE06 were 0.12 to 2.3 eV where the measured activation energy is under 0.09, so a high one doesn't show that the real capture is slow."], "members": [{"member": "(+2/+1)", "note": "It lies on site 2 of In's 2 kinds (6 O at a mean 2.19 Å in the crystal). Its own record has further notes. Its +2 is a form that was reached from a neighbouring charge, 0.58 eV (19% of the gap) under the search's, and other members may have such a form uncounted.", "HSE06": 0.02}, {"member": "(+1/0)", "note": "It lies on site 2 of In's 2 kinds (6 O at a mean 2.19 Å in the crystal). 0 is never the stable charge.", "HSE06": 0.0, "DD-r²SCAN": 0.03, "HISS": 0.02, "r²SCAN": 0.0}, {"member": "(-1/-2)", "note": "It lies on site 2 of In's 2 kinds (6 O at a mean 2.19 Å in the crystal).", "HSE06": 0.06}]}, {"quantity": "the classical barrier to capturing a hole, in eV, where the level is in the gap and the curves give one under 2.5", "methods_and_checks": ["DFT, in supercells of 120 to 224 sites, with the screened hybrid HSE06, r²SCAN with 1/ε∞ of exact exchange (DD-r²SCAN), the middle-range hybrid HISS and plain r²SCAN. Each has its own band edges and its own curves, along the line between the two charges' minima. A small v is a vacancy. These missed their lab check: half of 16 in HSE06 were 0.12 to 2.3 eV where the measured activation energy is under 0.09, so a high one doesn't show that the real capture is slow."], "members": [{"member": "(+2/+1)", "note": "It lies on site 2 of In's 2 kinds (6 O at a mean 2.19 Å in the crystal). Its own record has further notes. Its +2 is a form that was reached from a neighbouring charge, 0.58 eV (19% of the gap) under the search's, and other members may have such a form uncounted. DD-r²SCAN's rests on an extended curve.", "DD-r²SCAN": 0.05}, {"member": "(+1/0)", "note": "It lies on site 2 of In's 2 kinds (6 O at a mean 2.19 Å in the crystal). 0 is never the stable charge. DD-r²SCAN's, HISS's and r²SCAN's rest on an extended curve.", "HSE06": 0.0, "DD-r²SCAN": 0.05, "HISS": 0.02}, {"member": "(-1/-2)", "note": "It lies on site 2 of In's 2 kinds (6 O at a mean 2.19 Å in the crystal). HSE06's, DD-r²SCAN's, HISS's and r²SCAN's rest on an extended curve.", "HSE06": 0.02, "HISS": 0.08, "r²SCAN": 0.0}]}]}